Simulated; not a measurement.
{"formula": "Li8SrCd4", "space_group": "I4/mmm", "property": "orbital make-up of the electronic states", "method": {"name": "r²SCAN, with Löwdin's projections of the states", "program": "our DFT code", "known_error": "In our tests on 61 crystals, our DFT code and VASP agreed within 0.05 eV on a centre and 1 point on a share nine times in ten, but another choice of orbitals often changes a share by 10 to 60% of itself, and typically moves a centre by 0.1 eV, or by 0.3 for an early metal's d and 0.7 for a metal's p."}, "notes": ["Our DFT code projects the states on free atoms' orbitals, made orthogonal by Löwdin's method, and our own script averages over energy, so counts and shares are approximate.", "A shell's centre is the mean energy of the middle 80% of its filled states, over all its element's atoms, and its marks are the means around their 10% and 90% points. Its count includes its share of the bonds, so a formally empty shell has one too.", "In our tests against measurement (in arXiv:1505.05245 and arXiv:2007.11150), r²SCAN put the d states of Zn and Cd 1.6 to 3.2 eV too high.", "Energies are from the Fermi level, and states are counted down to −17 eV. A shell may have gaps between its marks, so its centre is a mean and needn't be a level. Weight in a distant band can pull a mark far out, and the centre too.", "Densities of states are of both spins, and are converged to about 5%, except beside narrow peaks and in dips. Those at the Fermi level are averaged over about 0.1 eV, so beside a steep edge they take in its tail.", "The empty d shell of Sr is projected on for the shares, and not for the counts.", "The d shell of Sr is wide enough to take in part of the neighbours' states, so its weight at the Fermi level can be too high."], "caution": "Some of these results are doubtful; see the notes after them.", "values": {"filled_shells": {"Cd 4d": {"electrons_per_atom": 10.0, "centre_eV": -8.99, "lower_mark_eV": -9.4, "upper_mark_eV": -8.6}}, "states_at_the_fermi_level_per_eV_per_atom": 0.44, "mean_states_per_eV_per_atom_in_ranges_from_the_fermi_level": {"−1.5 to 0 eV": 0.38, "−0.3 to 0 eV": 0.48, "0 to 0.3 eV": 0.42, "0 to 1.5 eV": 0.41}, "shares_at_the_fermi_level_percent": {"Sr 4d": 18, "the rest": 81}, "states_at_the_fermi_level_per_eV_per_atom_of_its_element": {"Sr 4d": 1.05, "Cd 4d": 0.007}}, "structure": {"cell": {"a": 9.981, "c": 5.683}, "sites": [["Li", "8i", 0.3513, 0, 0], ["Li", "8j", 0.2692, 0.5, 0], ["Sr", "2a", 0, 0, 0], ["Cd", "8f", 0.25, 0.25, 0.25]], "relaxed_in": "r²SCAN", "starting_structure": "a calculated one from the Alexandria database"}, "ground_state": {"method": "r²SCAN", "program": "our DFT code", "energy_above_hull_meV_per_atom": 14, "magnetic_order": "none"}, "notes_on_the_results": {"notes": ["Within 1.5 eV of the Fermi level the density of states, per eV and atom and averaged over about 0.1 eV, is highest (0.54) at +1.25 eV. Within 1.5 eV of the Fermi level it is lowest (0.29) at −1.25 eV.", "The rest of the states lies in shells that aren't named, such as most elements' outer s, or in no orbital, as between the atoms. At the Fermi level it is so large that the named shells are a poor description. Most metals' empty p shells aren't projected on, so their neighbours' counts and shares take in part of that weight."]}, "run_times": {"this_property": ["Our DFT code, r²SCAN single point with density of states, 2 runs (13 atoms, 7×7×7 k-mesh, 13×13×13 k-mesh for the density of states): 14 to 33 s each on 16 vCPUs.", "Of these, the runs added for the analysis of the shells (methods run: r²SCAN) used 8.8 vCPU-minutes.", "Of these, the runs added for the analysis of the Fermi level (methods run: r²SCAN) used 3.7 vCPU-minutes.", "A calculation may also rest on runs that weren't added for it."]}}